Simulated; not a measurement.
{"formula": "Mg3As2", "space_group": "Ia-3", "property": "point defect", "of": {"defect": "interstitial As"}, "method": {"name": "HSE06 supercell at one k-point, with the atoms held where r²SCAN left them after a search in PBEsol, and corrected for its size", "program": "VASP 6.6.1, with our DFT code for the band gap and the permittivities, and pydefect 0.10.1 for the correction", "known_error": "This sort of defect wasn't checked systematically, but donors' levels deeper than 0.1 eV were 0.3 eV from measured ones on average, and anion vacancies' 0.5 eV; it binds localised holes less deeply than our study in r²SCAN, by up to 2 eV in the widest gaps."}, "notes": ["VASP then ran HSE06 on six of the defect's structures and on the perfect cell, with the atoms held. Those are the states that were stable in r²SCAN or might become so, and the hybrid hasn't tested any other charge. The valence-band top is the perfect cell's highest level, moved by r²SCAN's step from its k-point to the true top, and the gap of 2.1 eV is HSE06's by our DFT code.", "The search stops at a charge of +3, though the defect has more electrons to lose. So a level may be missing where the Fermi level is low.", "Each charge's spin was chosen at a k-point that splits degenerate levels, and in PBEsol unless another came close there, so a higher one may be the true one. Only its likeliest places were calculated, so a lower one may have been missed. Only the nearest neighbours are listed, so longer bonds may be left out.", "The remaining notes are on the crystal's structure and ground state.", "The gap in r²SCAN is typically 20 to 30% too narrow, by our tests."], "caution": "Some of these results are doubtful; see the notes after them.", "values": {"host_band_gap_eV": 2.05, "stable_charges": [3, 2, 1, 0, -1], "further_charges_may_be_stable": true, "transition_levels": [{"charges": "+3/+2", "above_valence_band_eV": 0.46, "below_conduction_band_eV": 1.59}, {"charges": "+2/+1", "above_valence_band_eV": 0.48, "below_conduction_band_eV": 1.57}, {"charges": "+1/0", "above_valence_band_eV": 0.74, "below_conduction_band_eV": 1.31}, {"charges": "0/-1", "above_valence_band_eV": 0.94, "below_conduction_band_eV": 1.11}]}, "structure": {"cell": {"a": 12.362}, "sites": [["Mg", "48e", 0.105, 0.1357, 0.6295], ["As", "8a", 0, 0, 0], ["As", "24d", 0.2722, 0, 0.25]], "relaxed_in": "r²SCAN", "starting_structure": "a calculated one from the Materials Project"}, "ground_state": {"method": "r²SCAN", "program": "our DFT code", "energy_above_hull_meV_per_atom": 0, "magnetic_order": "none"}, "notes_on_the_results": {"notes": ["Charges from +3 to −3 were calculated, in a supercell of 80 atoms whose images lie 12.4 Å apart. There, at one mean-value k-point, away from Γ, VASP relaxed 29 defect structures with PBEsol, and then, with r²SCAN, the best at each charge that the defect held. A relaxation stops, often at its first step in the second functional, once it is predicted to gain under 4 meV more in the first or 8 meV in the second, and that gain is counted. One that runs out of steps may have up to 50 meV left. The size correction (after Kumagai and Oba) uses a static permittivity of 11.7.", "As the Fermi level rises through the gap, the defect's charge goes from +3 to +2, then +1, then 0, then −1. (+3/+2) lies 0.46 eV above the valence-band top and 1.59 eV below the conduction-band bottom. (+2/+1) lies 0.48 eV above the valence-band top and 1.57 eV below the conduction-band bottom. (+1/0) lies 0.74 eV above the valence-band top and 1.31 eV below the conduction-band bottom. (0/−1) lies 0.94 eV above the valence-band top and 1.11 eV below the conduction-band bottom.", "Counting from the valence-band top, the study from r²SCAN's energies, in the same gap, has (+3/+2) at 0.43 eV; (+2/+1) at 0.51 eV; (+1/0) unsettled at 0.61 eV; (0/−1) at 1.11 eV. That study's energy at a charge of 0 isn't plain r²SCAN's, whose self-interaction tends to spread a carrier. The trapped hole's energy is taken from its orbital, as calculated in the same structure without that carrier.", "At a charge of −1, it has 1 As at 2.47 Å and 3 Mg at 2.52 Å, and one As atom has moved 1.2 Å away from it. At a charge of 0, with one unpaired electron and 60% of the atoms' spin on two As, it has 1 As at 2.42 Å and 3 Mg at 2.57 to 2.61 Å, and one As atom has moved 1.2 Å away from it. At a charge of +1, it has 3 As at 2.63 to 2.82 Å and 3 Mg at 2.68 to 2.86 Å. At a charge of +2, with one unpaired electron and 43% of the atoms' spin on one As, it has 3 As at 2.60 to 2.76 Å and 3 Mg at 2.84 to 2.97 Å. At a charge of +3, it has 4 As at 2.63 to 2.74 Å and 6 Mg at 3.09 to 3.15 Å.", "With self-interaction taken out, the study in r²SCAN traps a hole 1.11 eV from the valence-band top, at a charge of 0. Methods can differ by half an eV or more on such a carrier, even on one structure.", "In r²SCAN another spin lay about as low at a charge of +1. The hybrid wasn't run with that spin, so such a charge may be more stable than it seems here.", "The charges +2 and 0 are stable by 0.10 eV at most, which is within this method's error, so they may not all be stable."]}, "run_times": {"this_property": ["Our DFT code, r²SCAN single point (40 atoms, 3×3×3 k-mesh): 24 s on 4 vCPUs (Intel Xeon).", "Our DFT code, HSE06 single point (40 atoms, 2×2×2 k-mesh): 64 s on 32 vCPUs (Intel Xeon).", "Our DFT code, r²SCAN single point with band energies (40 atoms, 3×3×3 k-mesh, bands at 4 k-points): 10 s on 16 vCPUs (Intel Xeon).", "Our DFT code, r²SCAN DFPT Γ-point phonons, permittivity and Born charges with their ground state (40 atoms, 3×3×3 k-mesh, further k-points of its own for the field's response): 2.6 min on 16 vCPUs (AMD EPYC).", "pydefect, finite-size charge corrections, 43 runs: 2 to 4 s each on 4 vCPUs, summing to 1.7 min.", "Its runs, timed or not, include those on the perfect crystal, and the semilocal search for the defect's structures."]}}